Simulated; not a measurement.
{"step": "SiN(C(CH3)(NCH(CH3)2))(CH(CH3)2)* → iPr-amd* + Si*", "abbreviations": {"iPr-amd": "N,N'-diisopropylacetamidinate, C8H17N2"}, "face": "CoSi(100)", "about": "Part of a network of reactions for the thermal atomic layer deposition of CoSi on itself. The slab was cut from the crystal at rev-vdW-DF2's lattice (a = 4.419 Å), and is 7.5 Å thick, with its lowest 50% of atoms held and Co and Si outermost. In rev-vdW-DF2 it had the lowest surface energy, by only 1 to 3%, of 29 endings of 6 low-index faces that aren't polar, each in its smallest cell, at chemical potentials midway between those of the film's equilibria with its two neighbouring solids. In rev-vdW-DF2's tests of this slab with Cl, CO and an adatom, a finer k-mesh than the energies' moved an energy of adsorption by up to 0.008 eV (0.5%), a wider cell (where the site was the same) by 0.005 eV (0.3%), and more held layers by 0.01 eV (0.7%), where the percentages are of those energies' mean size. The clean slab has no moment in rev-vdW-DF2, but r²SCAN+rVV10 has a magnetic state that is 20 meV an atom lower, which isn't used.", "method": "Plane-wave PAW DFT in our DFT code. rev-vdW-DF2 made the structures and vibrations, from starts that learned potentials proposed, and r²SCAN+rVV10, optB88-vdW and RPBE are single points on those structures. optB88-vdW is close kin to rev-vdW-DF2, so their agreement shows little, and RPBE has no dispersion, so it binds large fragments too weakly. A star marks what is adsorbed. Each fragment is alone in its cell on a clean face, where a film that grows is crowded and rough. Energies are electronic, with no zero-point energy unless they say so. The slab is Co64Si64, with its lowest 64 atoms held, in a cell of 1.56 nm² by 25 Å, with a dipole correction. Its k-mesh is 2×2 shifted for structures and 2×2 shifted for energies, which are extrapolated from a Gaussian smearing of 0.2 eV. Each energy had a search for lower electronic states. rev-vdW-DF2's also tested for a magnet, and the other methods have spin only where it found one. Wavenumbers are with the slab held still, so by the reduced mass the stretch of a bond to one of its atoms is too low, by up to about half where that atom is much the lighter. Reactants and products are each at their lowest found, and apart, from runs that aren't among those timed here. Atoms count as bonded within 1.22 times the sum of their covalent radii plus 0.1 Å, and hollows of different stacking aren't told apart.", "search": "The learned potential PET-MAD began 18 scans and 40 guesses with the bonds half made, and refined the lowest, which it also tried at 24 other places. Another learned potential climbed from 32 copies of the lowest tops. DFT tried 2 of the lowest paths, and a lower one may exist. Moves between sites and conformers are taken to be faster than the step. One calculator jumped between all these structures, which is the likely cause of any warning on its trajectory's energy.", "known_errors": ["Against 15 barriers of small molecules on Ru, Rh, Ir and NiAl, derived from measurements (three are those of functionals that match molecular beams, one of them RPBE), the mean absolute error was 0.41 eV (46% of the mean size) in rev-vdW-DF2, 0.50 (55%) in r²SCAN+rVV10, 0.35 (39%) in optB88-vdW and 0.16 (18%) in RPBE. On average rev-vdW-DF2 put the 7 from the gas 0.56 eV (77%) too low, the 5 splittings on the surface 0.29 eV (31%) too low and the 3 recombinations 0.28 eV (22%) too high. In rev-vdW-DF2, 29 differences between them of over 0.2 eV (0.87 on average) were 58% off, and 86% had the right sign. So rev-vdW-DF2 missed our pass mark (0.2 eV and 25%, with differences under 50% off and 85% right in sign). RPBE met it. Trends between faces are barely tested. No measured case had a halogen, a precursor or a large ligand, or was on Mo or a silicide.", "A random 162 steps were searched again on PET-MAD alone, about three times as hard and from another seed. In rev-vdW-DF2 its top was over 0.1 eV lower (about 14% of a typical barrier) in 24, and that much higher in 11. Only 10 of the lower ones were converged saddles that lead to the products, and those were at most 0.5 eV lower.", "As a test of the program alone, VASP made r²SCAN+rVV10 single points on the same structures for 1099 steps of smaller fragments without spin. Its barriers differed from our DFT code's by a mean 0.004 eV (0.6% of their mean size), and by at most 0.03."], "outcome": "On the lowest proposed path DFT found no saddle, and its start relaxed straight to the products. The top is no stationary point: DFT relaxed it with its reacting coordinates held where PET-MAD's path was highest, and with springs on any other bond within the adsorbate that was about to part.", "top_above_the_reactants_eV": {"r²SCAN+rVV10": 0.21, "optB88-vdW": 0.13, "RPBE": 0.51}, "reaction_energy_eV": {"rev-vdW-DF2": -0.47, "r²SCAN+rVV10": -0.42, "optB88-vdW": -0.5, "RPBE": -0.32, "range": "0.18 eV, 42% of their mean size (0.08 eV without RPBE)", "signs": "agree"}, "rates": {"about": "By transition-state theory, at kT/h over the highest in free energy of the top and the two sides, with no tunnelling, diffusion or count of equivalent paths. Where two fragments meet, a constant is per site, and is to be multiplied by both coverages. The adsorbate's atoms vibrate harmonically on a rigid slab, with imaginary modes and those under 50 cm⁻¹ raised to that, which understates the entropy of what is loosely bound.", "°C": [200, 300, 400], "forward": {"rev-vdW-DF2_zero_point_change_to_the_top_eV": -0.05, "rev-vdW-DF2_prefactor_over_the_top_at_300_°C_per_s": "7.4e+11", "log10_rate_constant_per_s": {"rev-vdW-DF2": [11.2, 11.3, 11.4], "r²SCAN+rVV10": [10.1, 10.4, 10.7], "optB88-vdW": [11.0, 11.1, 11.3], "RPBE": [6.9, 7.8, 8.4], "range": [4.3, 3.5, 3.0], "range_without_RPBE": [1.1, 0.9, 0.7]}}, "backward": {"rev-vdW-DF2_zero_point_change_to_the_top_eV": -0.03, "rev-vdW-DF2_prefactor_over_the_top_at_300_°C_per_s": "6.7e+11", "log10_rate_constant_per_s": {"rev-vdW-DF2": [5.9, 7.0, 7.7], "r²SCAN+rVV10": [5.4, 6.5, 7.3], "optB88-vdW": [5.4, 6.5, 7.3], "RPBE": [3.2, 4.7, 5.8], "range": [2.7, 2.3, 1.9], "range_without_RPBE": [0.5, 0.5, 0.4]}}}, "in_rev-vdW-DF2": {"apart": {"SiN(C(CH3)(NCH(CH3)2))(CH(CH3)2)*": "N to 1 Co; Si to 3 Co and 2 Si", "iPr-amd*": "N to 1 Co; N to 1 Si", "Si*": "Si to 3 Co and 2 Si"}, "along_the_path": {"top": {"eV_against_the_top_on_the_structures_mesh": 0.0, "parting_N17–Si18_Å": 2.36, "bonded": "N to 1 Co; N to 1 Si; Si to 2 Co and 2 Si"}, "after": {"eV_against_the_top_on_the_structures_mesh": -0.14, "parting_N17–Si18_Å": 3.0, "bonded": "N to 1 Co; N to 1 Si; Si to 3 Co and 1 Si"}}, "at_the_top": {"bonds_to_the_slab_Å": {"N6–Co(s)": [1.95], "N17–Si(s)": [1.94], "Si18–Co(s)": [2.26, 2.28], "Si18–Si(s)": [2.46, 2.84]}, "own_bonds_Å": {"C1–C5": 1.5, "C5–N6": 1.31, "N6–C7": 1.5, "C7–C9": 1.53, "C7–C13": 1.53, "C5–N17": 1.4, "N17–Si18": 2.36, "N17–C19": 1.5, "C19–C21": 1.53, "C19–C25": 1.54}, "bader_charge_e": -0.25, "bader_charges_e": {"C1": 0.03, "C5": 0.95, "N6": -1.08, "C7": 0.31, "C9": 0.02, "C13": 0.02, "N17": -1.32, "Si18": 0.41, "C19": 0.3, "C21": 0.01, "C25": 0.02}, "work_function_eV": {"clean": 4.79, "with_it": 3.8}, "d_band_centre_of_the_bonded_atoms_when_clean_eV": -1.15, "largest_move_of_a_slab_atom_Å": 0.15, "wavenumbers_cm-1": "11 48 73 82 110 132 146 150 161 171 180 193 203 208 223 238 257 307 316 324 339 379 398 425 438 489 560 592 698 757 793 852 883 893 903 926 932 979 1006 1012 1102 1109 1116 1121 1135 1152 1243 1287 1325 1327 1341 1348 1352 1358 1369 1379 1391 1416 1418 1424 1429 1439 1443 1448 1459 1463 1523 2707 2889 2929 2937 2941 2948 2962 2970 2998 2999 3008 3018 3021 3022 3026 3037 3143", "structure_Å": "C1 0.00 0.00 4.21; H2 0.96 -0.35 4.60; H3 -0.20 0.98 4.64; H4 -0.78 -0.70 4.55; C5 0.01 0.04 2.70; N6 -0.25 1.12 2.00; C7 -0.44 2.46 2.65; H8 -0.56 3.13 1.78; C9 -1.74 2.59 3.44; H10 -2.58 2.16 2.87; H11 -1.96 3.66 3.58; H12 -1.73 2.12 4.43; C13 0.82 2.97 3.36; H14 1.05 2.47 4.30; H15 0.68 4.04 3.57; H16 1.69 2.88 2.69; N17 0.22 -1.16 2.02; Si18 -1.71 -2.31 1.31; C19 1.00 -2.28 2.65; H20 0.94 -3.07 1.88; C21 2.47 -1.93 2.81; H22 2.65 -1.11 3.53; H23 2.92 -1.57 1.85; H24 3.05 -2.81 3.13; C25 0.42 -2.95 3.91; H26 0.80 -3.98 3.94; H27 -0.67 -3.01 3.87; H28 0.72 -2.46 4.85; Co(s) -0.40 1.15 0.06; Si(s) 0.60 -0.95 0.14; Co(s) -0.99 -2.52 -0.84; Si(s) -2.02 -0.29 -0.66; Si(s) -2.60 -4.18 -0.02; Co(s) -3.50 -1.90 -0.01"}}, "notes": ["Whatever has over nine atoms other than H is in a wider cell than the rest. Each energy is taken against its own cell's clean slab.", "Another path has a saddle in rev-vdW-DF2, at +0.51 eV from this top."], "run_times": ["a search for a fragment's poses with the learned potential PET-MAD (156 atoms): 1,336 s on 16 vCPUs (AMD EPYC).", "a search for a step's saddles with the learned potential PET-MAD (156 atoms): 1,666 s on 16 vCPUs (AMD EPYC).", "rev-vdW-DF2 search for a saddle and its ends in our DFT code, with the learned potential PET-MAD choosing the steps (156 atoms): 5,738 s on 16 vCPUs (Intel Xeon).", "rev-vdW-DF2 relaxation of a slab in our DFT code (128 atoms): 64 s on 16 vCPUs (AMD EPYC).", "rev-vdW-DF2 single point on a slab in our DFT code, with a search for lower electronic states, 3 runs (128 to 156 atoms): 55 to 6,735 s each on 16 vCPUs (AMD EPYC, Intel Xeon).", "r²SCAN+rVV10 single point on a slab in our DFT code, with a search for lower electronic states, 2 runs (128 to 156 atoms): 196 to 329 s each on 16 vCPUs (AMD EPYC).", "optB88-vdW single point on a slab in our DFT code, with a search for lower electronic states, 2 runs (128 to 156 atoms): 63 s each on 16 vCPUs (AMD EPYC).", "RPBE single point on a slab in our DFT code, with a search for lower electronic states, 2 runs (128 to 156 atoms): 44 to 85 s each on 16 vCPUs (AMD EPYC, Intel Xeon).", "searches for saddles and their ends with a learned potential, and not DFT (156 atoms): 40 s on one shared H100.", "rev-vdW-DF2 force constants of an adsorbate by finite differences in our DFT code, 5 runs (156 atoms): 1,310 to 3,956 s each on 16 vCPUs (AMD EPYC, Intel Xeon)."]}